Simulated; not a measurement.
{"material": "amorphous In₅₉Zn₃₄Ga₇ oxide", "family": "amorphous oxide semiconductors", "design": {"base": "In", "second": "Zn", "second_percent": 34, "third": "Ga", "third_percent": 7, "fourth": null, "fourth_percent": 0}, "nominal_atomic_percent": {"Ga": 3.0, "In": 25.32, "O": 57.08, "Zn": 14.59}, "method": "One cell of this glass, which learned potentials quenched from the melt and DFT then relaxed. One cell's values scatter about the glass's. Springs kept the hot anions from pairing. So fast a quench leaves more disorder than a real glass has, and the composition may really crystallise or unmix. VASP then calculated the cells in r²SCAN+rVV10 at one k-point, without spin. A cell counts as relaxed if no force is over 0.15 eV/Å. A learned potential proposes how the ions follow a strain or a field, and directions in which it slides are pinned. That can leave one cell's modulus a fifth too high. The moduli are Voigt's averages, an upper bound. Neighbours are counted within 1.32 times the cation's usual distance to its three nearest anions, and their means are over the cations. The mean bond length averages each kind of bond's median. The formation energy is from the elements' crystals and molecules, whose runs had their own cutoff and k-meshes, with no correction. The electrons' responses are plain r²SCAN's. ε∞ is from our DFT code, by perturbation theory on a 3×3×3 mesh, with the cells as VASP had relaxed them. The ions' part of κ is VASP's, with Born charges from a finite field at one k-point. The spectrum is VASP's, of independent electrons on a 3×3×3 mesh, with the empty bands raised by HSE06's shift. Tauc's line is fitted where α is 30,000 to 200,000 per cm, and no gap is given where it ends well below the cells' lowest transitions. The index is at 633 nm, from our DFT code's ε∞, with that spectrum's dispersion.", "check_against_measurements": {"summary": "Against measurements on dense films and bulk glasses of oxides and oxynitrides, this method's mean error, and its root-mean-square error in a change, were: density 1% low and 5% (45 cases); Young's modulus 18% low and 21% (29 cases); index 1% high and 3% (34 cases); dielectric constant κ 3% low and 37% (76 cases); Tauc gap 13% low and 23% (31 cases, and 1 with no value). Over amorphous materials of all sorts, they were 1% high and 2% for 50 bond lengths, and 1% high and 13% for 53 coordination numbers. No formation energy or thermal conductivity was compared. Those cases had ε∞ from VASP's finite field at one k-point, so the index and κ with our DFT code's ε∞ haven't been compared with measurements.", "properties": {"density": {"bar": "met", "least_change_taken_as_resolved": "12%"}, "Young's modulus": {"bar": "missed, with an error in a change of 21% (23% among films), against a bar of 11% and 64% for predicting no change", "least_change_taken_as_resolved": "26%"}, "refractive index": {"bar": "missed, with an error in a change of 4.1% among films, against a bar of 3.5% and 19% for predicting no change", "least_change_taken_as_resolved": "7%"}, "dielectric constant κ": {"bar": "missed, with an error in a change of 37% (45% among films), against a bar of 15% and 90% for predicting no change", "least_change_taken_as_resolved": "57%"}, "mean bond length": {"bar": "missed, with an error in a change of 2.7% among films, against a bar of 2% and 22% for predicting no change", "least_change_taken_as_resolved": "4%"}, "mean coordination number": {"bar": "missed, with an error in a change of 13% (15% among films), against a bar of 10% and 69% for predicting no change", "least_change_taken_as_resolved": "17%"}}}, "atoms_in_the_cell": {"Ga": 3, "In": 25, "O": 56, "Zn": 14}, "density_g_per_cm3": 6.332, "youngs_modulus_gpa": 100.088, "mean_coordination": 4.905, "mean_bond_length_angstrom": 2.081, "formation_energy_ev_per_atom": -1.729, "static_dielectric_constant": 15.444, "refractive_index": 2.174, "bulk_modulus_gpa": 100.292, "shear_modulus_gpa": 37.523, "electronic_dielectric_constant": 4.401, "hse06_gap_between_levels_at_gamma_ev": 2.254, "failures": [], "structure_from_the_learned_potential": {"cubic_cell_side_angstrom": 10.883, "positions_angstrom": {"Ga": [[6.189, 5.329, 8.449], [7.688, 8.221, 7.748], [2.974, 4.645, 8.16]], "In": [[8.387, 5.976, 5.622], [10.876, 6.836, 8.377], [2.439, 1.685, 6.718], [10.347, 1.05, 7.895], [7.699, 10.291, 5.281], [7.876, 0.777, 2.255], [2.133, 10.072, 3.994], [10.007, 5.033, 2.442], [2.062, 9.275, 8.673], [5.19, 8.908, 3.523], [2.288, 6.857, 2.961], [8.356, 6.358, 10.558], [7.106, 3.384, 0.346], [6.19, 5.788, 2.522], [1.106, 2.362, 2.127], [3.872, 4.616, 4.963], [3.137, 9.897, 0.876], [6.973, 2.676, 5.541], [0.238, 3.671, 10.146], [10.259, 1.547, 4.683], [2.55, 7.289, 6.273], [4.845, 10.463, 6.822], [0.176, 4.517, 5.469], [10.508, 8.786, 2.294], [4.445, 1.605, 3.321]], "O": [[8.958, 7.78, 8.973], [0.787, 8.35, 7.112], [3.227, 8.229, 4.331], [9.981, 5.48, 7.097], [0.62, 4.19, 1.232], [10.72, 3.354, 3.668], [6.54, 0.798, 6.4], [3.485, 0.928, 0.264], [3.034, 3.647, 6.582], [8.224, 1.327, 4.242], [2.004, 6.189, 8.102], [6.462, 1.832, 9.826], [4.041, 1.167, 8.056], [2.885, 6.113, 0.785], [6.404, 3.744, 7.349], [8.692, 3.737, 5.851], [9.905, 5.948, 4.292], [1.435, 0.416, 8.287], [9.296, 10.802, 9.414], [0.888, 0.785, 3.454], [4.542, 4.824, 9.116], [4.046, 10.486, 2.738], [9.725, 2.717, 8.919], [4.27, 6.075, 6.415], [7.176, 9.851, 3.208], [6.202, 6.889, 9.915], [2.027, 3.362, 9.127], [0.455, 2.394, 6.318], [8.924, 8.019, 0.874], [7.666, 4.662, 9.5], [5.726, 7.749, 1.897], [0.773, 1.662, 0.133], [0.691, 8.352, 10.015], [5.436, 4.577, 0.961], [1.86, 5.708, 4.866], [6.041, 1.76, 1.897], [3.011, 2.954, 2.698], [0.365, 6.791, 2.046], [9.686, 0.057, 6.173], [9.559, 10.498, 1.528], [5.831, 9.067, 5.493], [10.464, 5.709, 10.132], [1.788, 8.991, 2.048], [4.082, 5.657, 3.181], [6.988, 6.553, 7.25], [8.515, 8.419, 6.084], [6.476, 10.103, 0.124], [8.722, 2.274, 1.032], [8.088, 5.183, 1.517], [3.465, 8.986, 7.202], [6.511, 9.543, 8.258], [5.292, 3.119, 4.464], [6.679, 6.173, 4.466], [3.642, 8.888, 10.077], [3.398, 0.537, 5.209], [0.287, 9.014, 4.243]], "Zn": [[8.712, 3.958, 7.854], [10.361, 9.045, 5.927], [5.542, 8.733, 9.841], [4.553, 6.114, 10.676], [3.55, 4.426, 1.642], [9.871, 0.992, 0.122], [7.286, 8.87, 1.42], [2.412, 1.55, 9.724], [1.111, 6.651, 0.205], [7.359, 0.118, 9.395], [5.365, 0.877, 0.281], [5.445, 2.413, 8.273], [9.76, 9.11, 10.272], [5.662, 7.16, 5.834]]}}, "structure_relaxed_by_dft": {"cubic_cell_side_angstrom": 10.865, "positions_angstrom": {"Ga": [[6.176, 5.325, 8.432], [7.67, 8.218, 7.733], [2.976, 4.629, 8.135]], "In": [[8.372, 6.006, 5.603], [10.85, 6.83, 8.369], [2.428, 1.672, 6.728], [10.326, 1.053, 7.879], [7.683, 10.271, 5.258], [7.874, 0.763, 2.233], [2.131, 10.055, 3.999], [10.0, 5.022, 2.427], [2.068, 9.252, 8.668], [5.186, 8.864, 3.514], [2.284, 6.838, 2.957], [8.339, 6.347, 10.543], [7.098, 3.378, 0.356], [6.174, 5.76, 2.524], [1.113, 2.353, 2.123], [3.858, 4.596, 4.944], [3.125, 9.895, 0.891], [6.967, 2.681, 5.526], [0.232, 3.661, 10.126], [10.235, 1.555, 4.677], [2.543, 7.278, 6.26], [4.838, 10.453, 6.816], [0.152, 4.512, 5.461], [10.482, 8.76, 2.301], [4.463, 1.601, 3.314]], "O": [[8.94, 7.773, 8.965], [0.799, 8.338, 7.105], [3.22, 8.206, 4.33], [9.945, 5.491, 7.086], [0.652, 4.187, 1.223], [10.703, 3.348, 3.651], [6.513, 0.799, 6.346], [3.473, 0.951, 0.3], [3.088, 3.602, 6.572], [8.208, 1.327, 4.214], [1.989, 6.167, 8.086], [6.453, 1.849, 9.805], [4.032, 1.159, 8.079], [2.883, 6.106, 0.781], [6.415, 3.742, 7.326], [8.699, 3.732, 5.821], [9.881, 5.95, 4.27], [1.423, 0.394, 8.267], [9.275, 10.783, 9.384], [0.889, 0.783, 3.46], [4.545, 4.741, 9.115], [4.048, 10.462, 2.75], [9.699, 2.715, 8.901], [4.255, 6.043, 6.426], [7.171, 9.82, 3.192], [6.176, 6.88, 9.871], [2.0, 3.341, 9.078], [0.457, 2.392, 6.313], [8.908, 7.989, 0.887], [7.652, 4.655, 9.496], [5.7, 7.718, 1.872], [0.782, 1.654, 0.129], [0.69, 8.337, 10.004], [5.421, 4.559, 0.959], [1.851, 5.688, 4.867], [6.05, 1.756, 1.887], [3.007, 2.946, 2.729], [0.368, 6.777, 2.05], [9.653, 0.058, 6.162], [9.555, 10.476, 1.515], [5.817, 9.057, 5.481], [10.435, 5.692, 10.12], [1.774, 8.985, 2.053], [4.075, 5.651, 3.175], [6.975, 6.546, 7.228], [8.5, 8.4, 6.06], [6.472, 10.094, 0.118], [8.731, 2.281, 1.03], [8.068, 5.164, 1.521], [3.493, 8.943, 7.219], [6.492, 9.552, 8.229], [5.317, 3.149, 4.409], [6.668, 6.221, 4.445], [3.631, 8.878, 10.082], [3.394, 0.526, 5.223], [0.287, 8.995, 4.245]], "Zn": [[8.676, 3.956, 7.839], [10.347, 9.037, 5.935], [5.524, 8.731, 9.811], [4.549, 6.102, 10.667], [3.535, 4.408, 1.639], [9.861, 0.991, 0.103], [7.263, 8.839, 1.411], [2.429, 1.545, 9.705], [1.104, 6.634, 0.207], [7.341, 0.137, 9.366], [5.353, 0.884, 0.269], [5.381, 2.482, 8.297], [9.742, 9.104, 10.267], [5.628, 7.159, 5.842]]}}, "run_times": ["r²SCAN response to a field in our DFT code, 4 runs (98 to 100 atoms): 27 to 39 s each on one H100."]}